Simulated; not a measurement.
{"material": "amorphous Sb₃₈As₂₂Te₄₀", "nominal_atomic_percent": {"As": 22.0, "Sb": 38.0, "Te": 40.0}, "how_its_cells_were_made": "A learned potential (a NEP) cooled 6 melts of about 100 atoms (starting temperature 1200 K) at 0.7 to 2.1 K/ps, under 0.3 GPa, and another, PET-MAD, annealed them. VASP, in r²SCAN+rVV10 without spin, then relaxed each glass's atoms and volume at 0 K. The melts were cooled under a load, which was chosen to bring six trial glasses near their measured densities. So fast a quench leaves more disorder than a real glass has, and the composition may really crystallise or unmix.", "cell": "Number 3 of 6. One cell's values scatter about the glass's.", "atoms_in_the_cell": {"As": 22, "Sb": 38, "Te": 40}, "structure": {"method": "A learned potential's quench, last relaxed in r²SCAN+rVV10 by our DFT code.", "cubic_cell_side_angstrom": 14.836, "positions_angstrom": {"As": [[11.73, 5.83, 0.14], [7.63, 8.24, 3.68], [10.18, 5.26, 3.43], [10.14, 12.1, 4.75], [8.48, 6.51, 2.1], [14.1, 6.61, 2.6], [5.31, 5.47, 4.44], [4.94, 10.26, 1.27], [13.0, 2.87, 2.24], [14.74, 0.27, 12.61], [9.48, 10.84, 13.09], [4.76, 7.79, 1.37], [5.94, 12.0, 4.88], [5.18, 7.86, 3.79], [13.25, 2.23, 12.5], [3.1, 14.72, 7.74], [2.29, 7.57, 1.11], [10.41, 3.69, 11.02], [1.62, 6.74, 3.31], [2.61, 5.32, 0.09], [7.29, 11.96, 13.17], [11.99, 1.86, 10.41]], "Sb": [[13.17, 5.19, 4.67], [4.06, 12.27, 6.83], [13.52, 7.64, 6.24], [6.76, 4.53, 2.37], [13.43, 0.53, 0.95], [7.41, 1.46, 13.7], [1.79, 9.65, 3.96], [4.96, 9.3, 9.77], [6.66, 14.5, 4.15], [10.75, 11.98, 0.39], [10.45, 5.56, 8.96], [14.15, 4.76, 0.67], [1.49, 10.1, 14.11], [13.97, 3.06, 7.92], [1.58, 9.22, 10.29], [1.54, 0.31, 5.63], [7.57, 9.93, 1.62], [4.25, 6.09, 10.65], [2.72, 13.47, 1.26], [10.09, 14.61, 5.73], [8.57, 3.45, 4.7], [7.58, 12.13, 10.5], [9.19, 8.51, 14.4], [14.01, 7.92, 11.38], [2.52, 1.9, 13.71], [13.35, 12.13, 9.8], [5.43, 4.88, 14.39], [12.59, 0.9, 4.98], [8.55, 12.54, 2.2], [2.01, 8.43, 6.58], [1.61, 2.9, 9.57], [12.0, 5.5, 12.36], [8.49, 2.43, 8.88], [4.64, 1.96, 7.16], [12.08, 11.22, 6.45], [10.61, 3.65, 1.29], [5.25, 10.21, 13.4], [10.41, 14.69, 11.4]], "Te": [[0.72, 4.02, 5.75], [7.46, 6.09, 6.17], [12.07, 9.68, 10.32], [10.09, 0.56, 14.12], [3.54, 14.1, 13.39], [10.56, 3.18, 6.86], [0.93, 10.67, 7.88], [12.93, 13.63, 3.12], [10.78, 12.72, 8.67], [1.24, 1.02, 1.81], [4.59, 1.62, 4.34], [13.32, 5.77, 8.81], [14.07, 14.56, 7.12], [6.95, 4.87, 8.62], [4.79, 9.01, 6.99], [10.95, 9.58, 1.84], [6.94, 0.44, 7.49], [4.55, 2.43, 0.84], [1.42, 11.61, 11.72], [12.79, 13.26, 12.41], [2.4, 5.78, 8.65], [10.86, 8.65, 6.4], [4.32, 3.37, 11.83], [8.03, 4.16, 13.12], [2.9, 4.35, 2.63], [0.27, 3.95, 11.83], [13.78, 8.92, 14.02], [6.21, 13.88, 1.37], [7.78, 9.4, 9.58], [0.3, 12.04, 0.93], [8.08, 11.42, 6.34], [9.64, 1.14, 3.21], [13.84, 9.7, 4.08], [6.6, 7.79, 13.0], [4.82, 12.25, 9.9], [2.28, 12.59, 4.48], [7.14, 0.61, 11.04], [9.92, 7.14, 11.47], [1.14, 0.1, 10.29], [2.61, 7.22, 12.65]]}}, "density": {"method": "The volume that VASP's r²SCAN+rVV10 gave after the learned potential's quench.", "known_error": "It was about 4% under the measured density in 32 chalcogenide glasses and films.", "g_per_cm3": 5.79}, "thermal_conductivity": {"method": "Calculated by the harmonic theory of Allen and Feldman, in r²SCAN+rVV10 without spin, by our plane-wave PAW DFT code. That relaxed the cell's atoms again at its volume, to 0.003 eV/Å, and found its force constants by perturbation theory, at 300 eV and Γ. They were interpolated to 4×4×4 wavevectors. The long-ranged forces of the Born charges are left out in this cell, where the filled and empty levels at that k-point, which may be a defect's, lie within 0.5 eV, and the levels there are smeared by 0.05 eV. A mode's diffusivity sums its couplings to the others by the heat flux, and we gave that sum's delta function a Gaussian's standard deviation of 0.29 meV, which is four spacings of the lower half of the modes. The modes have Bose–Einstein statistics, and the structure is frozen at every temperature. Anharmonicity, the long free paths of sound waves, any electrons' heat and a film's interfaces are left out.", "known_error": "It usually reads low, and it failed its check on changes. For about 35 chalcogenide glasses and films at room temperature, it gave a median of about 0.75 of the measured value, and 0.6 to 1.15 for eight in ten. Most bulk selenides read about 0.7, as did Ge₂Sb₂Te₅, the best-measured film, while one laboratory's films and two Te-rich glasses mostly read high. It followed the changes among bulk Ge–Ga–Se glasses, but among like tellurides it did worse than assuming none. Other temperatures are unchecked, and many such glasses soften or crystallise below 600 K.", "cautions": ["Some of these results are doubtful; see the notes after them."], "at_300_k_w_per_m_k": 0.162, "along_x_y_and_z_at_300_k_w_per_m_k": [0.145, 0.165, 0.177], "by_temperature_w_per_m_k": {"100 K": 0.153, "150 K": 0.158, "200 K": 0.161, "250 K": 0.162, "300 K": 0.162, "400 K": 0.163, "500 K": 0.163, "600 K": 0.163}, "notes_on_the_results": {"cautions": ["In this cell, some interpolated modes away from Γ are imaginary, and are left out.", "In this cell, halving or doubling the Gaussian changes the value at 300 K by 14%.", "In this cell, halving or doubling the Gaussian changes the value at 100 K by 16%."]}}, "notes_on_the_results": {"remarks": ["2 of the 6 melts showed Bragg peaks at first, and ended amorphous only when cooled again, faster."]}, "run_times": ["r²SCAN+rVV10 relaxation, perturbation theory and Allen–Feldman sums in our DFT code (100 atoms): 2,965 s on 16 vCPUs (AMD EPYC)."]}